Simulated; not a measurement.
{"formula": "Rb2Cd2Be3F12", "space_group": "P2_13", "property": "refractive index and optical absorption", "method": {"name": "r²SCAN by independent particles, moved to HSE06's gap, without excitons, local fields, phonons or spin–orbit coupling", "program": "dft", "known_error": "In our tests on 54 crystals with direct gaps over 1.2 eV, it missed the refractive index measured below the gap by 3% on average, while Abbe numbers were about a quarter too high, and absorption near the edge was often only half the measured."}, "notes": ["The onsets rest on HSE06's gap, which is too narrow in such halides, and leave out excitons, which lower a real edge and so take back part of that error. In our tests on five, that gap lay from 1.5 eV under the measured edge of absorption to 0.3 above it.", "The remaining notes are on the crystal's structure and ground state.", "The gap of a halide in r²SCAN is typically 25 to 35% too narrow, by our tests."], "structure": {"cell": {"a": 10.397}, "sites": [["Rb", "4a", 0.0563, 0.0563, 0.0563], ["Rb", "4a", 0.2945, 0.2945, 0.2945], ["Cd", "4a", 0.5773, 0.5773, 0.5773], ["Cd", "4a", 0.8352, 0.8352, 0.8352], ["Be", "12b", 0.0258, 0.7399, 0.1249], ["F", "12b", -0.0038, 0.6011, 0.167], ["F", "12b", 0.0092, 0.8303, 0.242], ["F", "12b", 0.0228, 0.9288, 0.7877], ["F", "12b", 0.0708, 0.164, 0.7507]], "relaxed_in": "r²SCAN", "starting_structure": "a measured one from the Crystallography Open Database"}, "values": {"refractive_index_at_long_wavelengths": 1.41, "electronic_permittivity": 1.98, "refractive_index_at_589_nm": 1.41, "abbe_number": 100, "onset_of_direct_absorption_at_1_per_μm_eV": 8.16, "onset_above_band_gap_eV": 0.59, "onset_of_direct_absorption_at_10_per_μm_eV": 8.56, "direct_absorption_at_589_nm_per_μm": 0, "efficiency_of_an_ideal_solar_cell_0.5_μm_thick_by_direct_absorption_percent": 0.0}, "ground_state": {"method": "r²SCAN", "program": "dft", "energy_above_hull_meV_per_atom": 7, "magnetic_order": "none"}, "notes_on_the_results": {"notes": ["Every transition is moved up by 1.44 eV, which makes the least direct gap 7.59 eV, as in HSE06. The band gap in HSE06 is 7.57 eV, and without phonons nothing is absorbed between the two.", "The transition across r²SCAN's least direct gap, at Γ, is forbidden or nearly so: its Kane energy 2|p|²/m is under 0.01 eV. The first transition at that point whose mean Kane energy is 1 eV or more lies 0.81 eV higher.", "Direct absorption that is under 1 per μm, but can still matter in a thick piece, begins at the least direct gap of 7.59 eV.", "Up to 15 eV, the mean ε₂, smoothed by 0.1 eV, has peaks of 0.92 at 9.6 eV and 1.2 at 13.4 eV."]}, "run_times": {"this_property": ["HSE06 single point with band energies (76 atoms, 4 k-points, bands at 2 k-points): 40 s on 32 vCPUs (Intel Xeon).", "r²SCAN single point with independent-particle optics (76 atoms, 3×3×3 k-mesh, 547 bands, k·p interpolation between the k-points): 2.1 min on 16 vCPUs (Intel Xeon).", "r²SCAN single point with independent-particle optics (76 atoms, 3×3×3 k-mesh, 1 k-point for the optics, 159 empty bands): 75 s on 16 vCPUs (Intel Xeon).", "Together these used 75 vCPU-minutes."]}}